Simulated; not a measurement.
{"formula": "RbCo(SO4)2", "space_group": "P-1", "property": "orbital make-up of the electronic states", "method": {"name": "r²SCAN+U (U = 2.3 eV on Co), with Löwdin's projections of the states", "program": "our DFT code", "known_error": "In our tests on eleven compounds of Cr to Ni, VASP's U, which acts on other orbitals than our DFT code's, gave the d states 1 to 9 points more of the valence edge, in one made the lowest empty state another band's, and moved the d states' centre up by up to 0.4 eV and the anion's p down by up to 0.6 in the five where those were compared, while another choice of orbitals often changes a share by 10 to 60% of itself."}, "notes": ["Our DFT code projects the states on free atoms' orbitals, made orthogonal by Löwdin's method, and our own script averages over energy, so counts and shares are approximate.", "A shell's centre is the mean energy of the middle 80% of its filled states, over all its element's atoms, and its marks are the means around their 10% and 90% points. Its count includes its share of the bonds, so a formally empty shell has one too.", "What a shell has below the lowest energy that is counted, as in the 2s bands of N, O and F, is left out, so its count can be short.", "Energies are from the valence-band top, and states are counted down to −12 eV, or −17 for Rb 4p. A shell may have gaps between its marks, so its centre is a mean and needn't be a level. Weight in a distant band can pull a mark far out, and the centre too.", "The U lowers the filled states of the shell that it acts on and raises the empty ones, so these figures depend on its size.", "The shares of the highest filled and the lowest empty state are means over any states that are degenerate with them. Those within 0.3 eV can differ, since a flatter band nearby can outweigh that state.", "The rest of the states lies in shells that aren't named, such as most elements' outer s, or in no orbital, as between the atoms. Most metals' empty p shells aren't projected on, so their neighbours' counts and shares take in part of that weight.", "These states are calculated without spin–orbit coupling, which would split Rb 4p.", "The remaining notes are on the crystal's structure and ground state.", "In our tests on oxides, the gap in r²SCAN with a U missed measured ones by 0.5 eV on average, and was about as often too wide as too narrow.", "r²SCAN+U can choose the wrong magnetic order, or give one to a crystal that really has none.", "With a U, an order of the d orbitals can distort a crystal far more than it really does."], "caution": "The crystal's structure or ground state is in some doubt; see the notes after the results.", "values": {"filled_shells": {"Rb 4p": {"electrons_per_atom": 6.0, "centre_eV": -7.88, "lower_mark_eV": -8.0, "upper_mark_eV": -7.5}, "Co 3d": {"electrons_per_atom": 6.7, "centre_eV": -4.81, "lower_mark_eV": -7.7, "upper_mark_eV": -1.3}, "S 3p": {"electrons_per_atom": 1.2, "centre_eV": -6.03, "lower_mark_eV": -7.7, "upper_mark_eV": -3.0}, "O 2p": {"electrons_per_atom": 4.9, "centre_eV": -2.84, "lower_mark_eV": -7.3, "upper_mark_eV": -0.3}}, "shares_within_0.3_eV_of_the_valence_band_top_percent": {"O 2p": 94, "Co 3d": 5, "the rest": 1}, "shares_within_0.3_eV_of_the_conduction_band_bottom_percent": {"Co 3d": 81, "O 2p": 18, "S 3p": 1, "the rest": 1}, "shares_of_the_highest_filled_state_percent": {"O 2p": 93, "Co 3d": 5, "the rest": 1}, "shares_of_the_lowest_empty_state_percent": {"Co 3d": 79, "O 2p": 19, "S 3p": 1, "the rest": 1}}, "structure": {"cell": {"a": 4.791, "b": 4.805, "c": 8.371, "alpha": 89.1, "beta": 89.07, "gamma": 60.75}, "sites": [["Rb", "1a", 0, 0, 0], ["Co", "1b", 0, 0, 0.5], ["S", "2i", 0.3302, 0.3404, 0.2987], ["O", "2i", 0.0587, 0.6466, 0.3542], ["O", "2i", 0.286, 0.07, 0.3622], ["O", "2i", 0.3338, 0.3314, 0.1252], ["O", "2i", 0.3646, 0.6978, 0.6416]], "relaxed_in": "r²SCAN+U (U = 2.3 eV on Co)", "starting_structure": "a calculated one, made by putting other elements into a structure from the Materials Project or the Crystallography Open Database and relaxing it with the learned potential PET-OMat"}, "ground_state": {"method": "r²SCAN+U", "program": "our DFT code", "energy_above_hull_meV_per_atom": 6, "magnetic_order": "antiferromagnetic", "kind_of_order_is_decided_in_this_method": false}, "notes_on_the_results": {"notes": ["The highest energy at which Rb 4p holds most of the states is −7.77 eV, with no empty range between that and the next filled states.", "The remaining notes are on the crystal's structure and ground state.", "The crystal's relaxation began in space group P-3 with 12 atoms in the primitive cell, and didn't keep that symmetry.", "The crystal lies 6 meV per atom above another structure of this formula, one from OQMD in space group C2/m.", "The electrons with a U may settle in several states, and this is the lowest that a search found in this cell."]}, "run_times": {"this_property": ["Our DFT code, r²SCAN+U single point with density of states (24 atoms, 72 k-points, 672-point k-mesh for the density of states, spin-polarised): 5.3 min on 16 vCPUs (Intel Xeon)."]}}